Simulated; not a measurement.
{"material": "amorphous SiO₂/largely crystalline HfO₂ with an oxide layer of 75% Ac and 25% Ga", "family": "dipole layers between amorphous silica and largely crystalline hafnia", "design": {"dopant": "Ac", "codopant": "Ga", "share": 25}, "added_cations_1e14_per_cm2": {"Ac": 5.44, "Ga": 1.81}, "method": "Learned potentials made this structure. NEP89 quenched the two films, and PET-MAD relaxed them, and then, with every mass set to 25 u, melted the middle of the stack at 5000 K, held it at 3200 K for 4.5 ps, cooled it to 1400 K in 9 ps and then to 100 K, and relaxed it. r²SCAN at 500 eV (PAW, Γ point, dipole correction) then relaxed it for up to 12 steps, towards 0.12 eV/Å. Atoms tagged 0 stayed where the potentials put them, and those tagged 2 moved as one body. The undoped stacks' and crystalline oxides' values were calculated beforehand in the DFT code, with the same PAW files. A threshold shift is the vacuum step of a blank, which is the same stack with a layer of HfO₂, less this stack's.", "check_against_measurements": "This method missed its check: for six elements, differences between mean shifts were 0.32 V off, where 0.25 was allowed and predicting no change gives 0.44. That supports a large change's direction, and not its size. The other quantities are unchecked. No measured shift was compared for Ac. No measured shift was compared for Ga.", "limits": "There is no silicon channel, gate metal or fixed charge, and the layer was put at the interface by hand. The potentials have no explicit long-range electrostatics. PET-MAD's energies favour large dipoles more than r²SCAN's do, so it probably exaggerates differences between layers. The slab's free faces can set its gap. The melt's height is fixed by an assumed volume for each oxide, which the added thickness mostly repeats.", "note": "This is one small glass. Its step scatters from glass to glass by 0.6 to 1.2 V, depending on the layer, so only the mean of many is a prediction. A state's shares are as the DFT code divides it among the atoms, and another division would give other shares.", "zero_of_the_shifts": "The blank only adds HfO₂ to HfO₂, which should shift nothing, yet its vacuum step lies 0.26 ± 0.05 V from that of the stack with no layer, for an unknown cause. So the zero of these shifts is unsure by about that much, and those from the blank were mostly more negative than the measured ones.", "threshold_shift_of_all_cells_V": {"mean": -0.491, "standard_error": 0.072, "cells": 126, "mean_from_the_stack_with_no_layer": -0.238}, "r2SCAN": {"vacuum_step_hafnia_less_silica_eV": -1.009, "slab_gap_eV": 3.801, "highest_filled_state_shares": {"O": 0.95, "Si": 0.0, "Hf": 0.05, "Ac": 0.01, "Ga": 0.0}, "lowest_empty_state_shares": {"O": 0.52, "Si": 0.12, "Hf": 0.32, "Ac": 0.03, "Ga": 0.01}, "threshold_shift_V": -0.082, "largest_force_left_eV_per_angstrom": 0.861, "dopants": {"Ac": {"effective_coordination_number": 6.05, "oxygen_bond_angstrom": 2.582, "share_of_its_oxygens_on_Si": 0.53, "share_of_its_oxygens_on_Hf": 0.6}, "Ga": {"effective_coordination_number": 4.42, "oxygen_bond_angstrom": 1.894, "share_of_its_oxygens_on_Si": 0.11, "share_of_its_oxygens_on_Hf": 0.89}}, "Si_O_Si_bridges": 42, "oxygens_on_one_Si": 12, "O_O_bonds": 0}, "structure_from_the_learned_potentials": {"cell_angstrom": [10.5, 10.5, 29.0], "elements": "O O O Si O O Si Si O O O O O O Si O O Si Si O O O Si O O Si Si Si Si O O O Si Si O O O O O O O O O Si O Si O O O O O O Si Si Si O Si O Si O Si O O Si O Si Si O O O O O O O Hf Hf O O O Hf O O O Hf O Hf Hf O O O O Hf O Hf O O Hf O Hf O Hf O O Hf O Hf O O O O O O Hf O O O O Hf Hf Hf O O O O O Hf O Hf O O O Hf Hf Hf O O Hf O Hf O O O O O O Ac O O O O O O O Ac O O Ac Ga Ac Ac O Ac Ga O", "tags": "01010100010011000111100111110000001010000111001100110011100000001111001121211112211112222111111121111222212212222111221122211112121121122122112111111111111111111111", "positions_angstrom": [[1.491, 1.993, 8.684], [2.198, 3.713, 10.507], [9.067, 2.102, 5.178], [7.837, 5.595, 10.044], [9.126, 8.83, 7.336], [5.234, 5.119, 16.216], [10.117, 4.784, 8.06], [3.852, 3.66, 6.347], [1.049, 8.034, 7.403], [5.209, 8.486, 9.978], [8.272, 7.332, 5.336], [5.706, 0.946, 7.905], [7.098, 2.064, 9.727], [0.156, 10.216, 8.801], [5.2, 6.271, 6.962], [8.322, 10.027, 5.141], [3.523, 3.583, 7.907], [0.664, 0.972, 9.662], [6.556, 4.577, 15.478], [8.587, 3.462, 13.307], [0.697, 0.247, 13.147], [2.605, 4.09, 5.435], [10.39, 8.672, 8.338], [2.698, 7.592, 9.992], [4.441, 2.757, 10.02], [6.018, 3.177, 10.164], [6.814, 8.62, 10.304], [7.307, 4.195, 12.71], [1.323, 4.971, 5.809], [8.034, 4.657, 5.532], [4.728, 7.453, 5.956], [4.507, 6.543, 8.409], [7.152, 0.854, 8.656], [3.943, 8.838, 6.252], [1.285, 2.749, 13.644], [4.949, 4.838, 6.257], [9.39, 4.948, 9.575], [9.481, 3.463, 7.356], [6.614, 1.457, 5.459], [8.233, 0.871, 7.437], [0.058, 4.29, 5.07], [7.326, 9.919, 9.428], [7.142, 8.856, 11.842], [3.982, 7.92, 9.08], [1.112, 4.947, 7.438], [1.286, 8.006, 5.79], [10.099, 1.835, 10.479], [1.838, 0.43, 10.698], [4.82, 10.1, 5.825], [6.773, 6.34, 7.223], [6.16, 3.382, 11.812], [0.058, 7.837, 9.765], [9.26, 3.594, 5.739], [5.319, 1.043, 6.315], [2.84, 2.953, 9.236], [1.033, 6.152, 11.649], [1.914, 10.269, 12.15], [9.29, 6.03, 7.42], [9.034, 8.709, 5.711], [0.013, 8.662, 5.062], [8.076, 6.075, 6.339], [2.578, 8.879, 5.402], [1.52, 6.485, 5.312], [8.101, 0.973, 5.814], [4.002, 8.922, 15.137], [1.011, 1.299, 14.389], [1.302, 7.492, 10.82], [1.549, 8.654, 12.03], [3.565, 8.89, 7.831], [4.25, 2.17, 5.919], [3.289, 0.183, 12.883], [6.622, 4.593, 9.554], [6.765, 5.344, 23.232], [10.144, 1.343, 15.25], [4.053, 5.581, 23.332], [4.777, 8.894, 19.724], [10.394, 5.583, 17.95], [10.232, 7.304, 19.988], [2.01, 3.83, 19.923], [4.169, 1.678, 23.371], [8.077, 0.229, 23.374], [7.837, 5.42, 15.987], [5.14, 3.559, 19.936], [8.526, 8.586, 19.35], [3.929, 9.266, 18.01], [6.834, 7.271, 22.545], [1.271, 3.537, 21.762], [5.131, 7.294, 23.764], [10.35, 3.461, 23.351], [9.963, 2.918, 18.355], [9.714, 8.411, 17.684], [3.277, 4.278, 16.11], [10.353, 6.199, 15.219], [9.788, 10.293, 16.791], [8.118, 1.299, 21.071], [6.073, 0.641, 14.415], [9.427, 9.051, 23.167], [7.08, 3.077, 15.664], [3.774, 5.145, 19.455], [7.888, 3.85, 20.136], [1.58, 2.573, 18.36], [7.893, 8.029, 23.938], [8.18, 6.154, 21.4], [9.043, 5.08, 22.925], [5.56, 1.927, 21.938], [4.855, 1.851, 18.806], [2.583, 2.087, 22.289], [4.763, 5.368, 21.517], [1.513, 3.36, 16.525], [2.199, 4.993, 22.768], [2.848, 10.47, 23.531], [8.352, 8.984, 21.456], [6.255, 3.849, 21.783], [9.897, 8.902, 15.22], [3.188, 9.424, 21.154], [2.24, 6.515, 20.198], [10.126, 6.74, 23.411], [4.042, 8.907, 23.001], [8.937, 7.166, 16.258], [4.129, 0.364, 14.783], [4.5, 3.628, 23.846], [5.361, 10.488, 23.491], [7.888, 3.268, 22.83], [1.676, 8.463, 17.105], [6.618, 8.793, 18.844], [9.08, 5.46, 19.586], [4.784, 1.016, 16.777], [9.254, 1.772, 22.708], [2.79, 5.845, 17.631], [0.075, 0.323, 23.318], [6.806, 2.026, 18.107], [8.414, 2.001, 19.218], [6.697, 0.088, 21.865], [1.205, 6.977, 18.45], [6.322, 4.841, 13.842], [2.746, 7.321, 23.227], [1.556, 0.191, 21.798], [5.513, 0.339, 20.038], [1.162, 6.798, 22.02], [5.667, 8.742, 21.598], [0.275, 1.73, 21.139], [10.394, 5.034, 21.311], [0.704, 8.767, 22.134], [8.973, 0.034, 18.807], [2.838, 5.443, 14.48], [10.478, 3.819, 11.674], [0.873, 0.678, 17.712], [3.939, 2.84, 14.804], [7.98, 0.282, 16.253], [2.903, 1.09, 18.996], [4.799, 6.861, 19.197], [7.35, 8.039, 15.412], [2.136, 0.594, 15.361], [7.948, 9.798, 13.835], [3.634, 3.419, 17.985], [7.979, 5.278, 11.653], [5.359, 7.659, 16.755], [6.539, 1.404, 16.217], [3.554, 3.821, 12.792], [9.751, 3.794, 15.792], [8.031, 6.687, 18.433], [1.656, 7.693, 14.656], [2.423, 10.176, 17.573], [7.542, 7.161, 9.819]]}, "structure_after_r2SCAN": {"cell_angstrom": [10.5, 10.5, 29.0], "elements": "O O O Si O O Si Si O O O O O O Si O O Si Si O O O Si O O Si Si Si Si O O O Si Si O O O O O O O O O Si O Si O O O O O O Si Si Si O Si O Si O Si O O Si O Si Si O O O O O O O Hf Hf O O O Hf O O O Hf O Hf Hf O O O O Hf O Hf O O Hf O Hf O Hf O O Hf O Hf O O O O O O Hf O O O O Hf Hf Hf O O O O O Hf O Hf O O O Hf Hf Hf O O Hf O Hf O O O O O O Ac O O O O O O O Ac O O Ac Ga Ac Ac O Ac Ga O", "tags": "01010100010011000111100111110000001010000111001100110011100000001111001121211112211112222111111121111222212212222111221122211112121121122122112111111111111111111111", "positions_angstrom": [[1.491, 1.993, 8.684], [2.195, 3.685, 10.51], [9.067, 2.102, 5.178], [7.797, 5.532, 10.052], [9.126, 8.83, 7.336], [4.939, 4.885, 16.137], [10.117, 4.784, 8.06], [3.852, 3.66, 6.347], [1.049, 8.034, 7.403], [5.18, 8.47, 9.985], [8.272, 7.332, 5.336], [5.706, 0.946, 7.905], [7.124, 2.062, 9.702], [0.153, 10.224, 8.784], [5.2, 6.271, 6.962], [8.322, 10.027, 5.141], [3.523, 3.583, 7.907], [0.618, 1.01, 9.666], [6.297, 4.364, 15.449], [8.411, 3.195, 13.202], [0.566, 0.008, 13.094], [2.605, 4.09, 5.435], [10.39, 8.672, 8.338], [2.67, 7.476, 9.896], [4.418, 2.636, 9.935], [5.972, 3.124, 10.095], [6.804, 8.581, 10.246], [7.182, 4.056, 12.673], [1.323, 4.971, 5.809], [8.034, 4.657, 5.532], [4.728, 7.453, 5.956], [4.507, 6.543, 8.409], [7.152, 0.854, 8.656], [3.943, 8.838, 6.252], [1.039, 2.476, 13.654], [4.949, 4.838, 6.257], [9.372, 4.933, 9.577], [9.481, 3.463, 7.356], [6.614, 1.457, 5.459], [8.233, 0.871, 7.437], [0.058, 4.29, 5.07], [7.291, 9.879, 9.347], [7.194, 8.847, 11.742], [3.973, 7.909, 9.069], [1.112, 4.947, 7.438], [1.286, 8.006, 5.79], [10.049, 1.843, 10.487], [1.795, 0.46, 10.683], [4.82, 10.1, 5.825], [6.773, 6.34, 7.223], [6.075, 3.269, 11.726], [0.044, 7.844, 9.751], [9.26, 3.594, 5.739], [5.319, 1.043, 6.315], [2.819, 2.933, 9.226], [1.0, 6.238, 11.664], [1.841, 10.249, 12.113], [9.29, 6.03, 7.42], [9.034, 8.709, 5.711], [0.013, 8.662, 5.062], [8.076, 6.075, 6.339], [2.578, 8.879, 5.402], [1.52, 6.485, 5.312], [8.101, 0.973, 5.814], [3.732, 8.66, 14.981], [0.785, 1.027, 14.398], [1.312, 7.49, 10.753], [1.695, 8.628, 11.895], [3.565, 8.89, 7.831], [4.25, 2.17, 5.919], [3.167, 0.243, 12.869], [6.565, 4.558, 9.514], [6.376, 4.936, 23.09], [9.869, 1.024, 15.18], [3.664, 5.173, 23.19], [4.365, 8.514, 19.536], [10.047, 5.275, 17.767], [9.871, 6.961, 19.764], [1.709, 3.481, 19.818], [3.78, 1.27, 23.229], [7.688, -0.179, 23.232], [7.511, 5.337, 15.899], [4.856, 3.2, 19.796], [8.081, 8.101, 19.16], [3.465, 8.844, 17.811], [6.445, 6.863, 22.403], [0.882, 3.129, 21.62], [4.742, 6.886, 23.623], [9.961, 3.053, 23.209], [9.66, 2.706, 18.342], [8.753, 7.991, 17.241], [2.994, 4.017, 15.997], [10.059, 5.808, 14.672], [9.527, 9.871, 16.767], [7.751, 0.869, 20.944], [5.821, 0.486, 14.318], [9.038, 8.643, 23.025], [6.858, 2.885, 15.696], [3.469, 4.792, 19.313], [7.582, 3.388, 20.071], [1.28, 2.292, 18.224], [7.504, 7.621, 23.796], [7.791, 5.746, 21.259], [8.654, 4.672, 22.783], [5.171, 1.519, 21.796], [4.579, 1.493, 18.684], [2.194, 1.679, 22.148], [4.374, 4.96, 21.375], [1.221, 3.089, 16.418], [1.81, 4.585, 22.627], [2.458, 10.062, 23.389], [7.963, 8.576, 21.314], [5.866, 3.441, 21.641], [9.81, 8.671, 14.922], [2.781, 9.04, 21.002], [1.896, 6.106, 20.093], [9.737, 6.332, 23.269], [3.653, 8.499, 22.859], [8.642, 7.05, 15.506], [3.912, 0.124, 14.815], [4.111, 3.22, 23.704], [4.972, 10.08, 23.349], [7.499, 2.86, 22.688], [0.914, 8.35, 17.376], [6.187, 8.497, 18.641], [8.73, 5.014, 19.428], [4.596, 0.655, 16.724], [8.865, 1.364, 22.566], [2.451, 5.56, 17.458], [-0.314, -0.085, 23.177], [6.567, 1.62, 18.056], [8.195, 1.584, 19.138], [6.308, -0.32, 21.724], [0.874, 6.572, 18.355], [6.136, 4.602, 13.792], [2.357, 6.913, 23.085], [1.167, -0.217, 21.656], [5.115, -0.051, 19.917], [0.773, 6.39, 21.878], [5.278, 8.334, 21.456], [-0.122, 1.341, 20.986], [10.033, 4.656, 21.174], [0.315, 8.359, 21.992], [8.734, -0.414, 18.714], [2.63, 5.076, 14.288], [10.45, 3.863, 11.82], [0.473, 0.46, 17.674], [3.727, 2.497, 14.849], [7.735, -0.036, 16.118], [2.606, 0.75, 18.818], [4.447, 6.528, 19.058], [7.095, 7.889, 14.742], [1.883, 0.278, 15.377], [7.972, 10.034, 13.617], [3.346, 3.099, 17.871], [7.878, 5.186, 11.66], [5.283, 7.449, 16.523], [6.344, 1.148, 16.142], [3.541, 3.279, 12.734], [9.475, 3.592, 15.756], [7.486, 6.215, 18.668], [1.52, 7.251, 14.283], [2.006, 9.886, 17.546], [7.499, 7.091, 9.79]]}, "run_times": ["melt and quench of 2 cells with the learned potential PET-MAD, 64 runs (164 atoms): 3,773 to 7,438 s each on 4 vCPUs (AMD EPYC).", "r²SCAN relaxation, 128 runs (164 atoms): 340 to 8,489 s each on 16 vCPUs (AMD EPYC, Intel Xeon).", "HSE06 single point, 4 runs (164 atoms): 819 to 1,460 s each on 16 vCPUs (AMD EPYC)."]}